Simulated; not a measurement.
{"formula": "KCe2N3", "space_group": "P6_3/mmc", "property": "spin–orbit splittings at the band edges", "method": {"name": "r²SCAN with spin–orbit coupling", "program": "dft", "known_error": "In our tests on 11 semiconductors with no atom heavier than tellurium, r²SCAN's split-off energies were typically 5% under the measured ones (in Carrier and Wei, arXiv:cond-mat/0403409), while its gaps are usually too narrow, and its spin splittings have had only one test against measurement (Sakano et al., arXiv:1205.3005)."}, "notes": ["The bands, and so the gap, were made self-consistent with spin–orbit coupling, with no atom moved.", "The crystal has an inversion, which with time reversal keeps every level twofold, so no band's spins are split.", "The remaining notes are on the crystal's structure and ground state.", "The gap in r²SCAN is typically 20 to 30% too narrow, by our tests."], "values": {"r²SCAN_gap_without_the_coupling_eV": 1.39, "r²SCAN_gap_with_the_coupling_eV": 1.28, "valence_top_at": "M", "conduction_bottom_at": "M", "valence_spin_splitting_meV": 0, "valence_spin_splitting_coefficient_α_eV_Å": 0, "conduction_spin_splitting_meV": 0, "conduction_spin_splitting_coefficient_α_eV_Å": 0}, "structure": {"cell": {"a": 3.626, "c": 18.522}, "sites": [["K", "2b", 0, 0, 0.25], ["Ce", "4f", "1/3", "2/3", 0.0816], ["N", "2a", 0, 0, 0], ["N", "4f", "1/3", "2/3", 0.6329]], "relaxed_in": "r²SCAN", "starting_structure": "a guess, made by putting other elements into another crystal's structure, and relaxing or resizing it with learned potentials"}, "ground_state": {"method": "r²SCAN", "program": "dft", "energy_above_hull_meV_per_atom": 0, "magnetic_order": "none"}, "notes_on_the_results": {"notes": ["Without the coupling, neither edge is a threefold level that lies clear of the other bands, so no split-off energy is given."]}, "run_times": {"this_property": ["r²SCAN+SOC single point with band energies (12 atoms, 98 k-points, with a search for the band edges over many further k-points): 15 s on 16 vCPUs (AMD EPYC)."]}}